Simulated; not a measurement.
{"formula": "Sr2Rh2O7", "space_group": "Fd-3m", "property": "band gap", "method": {"name": "HSE06, without phonons or spin–orbit coupling", "program": "dft", "known_error": "In our tests HSE06 and r²SCAN disagreed on which magnets are half-metals, as on Co₂MnSi and Co₂FeSi, and we have no test of one spin's gap against measurement."}, "notes": ["HSE06 exaggerates a metal's splitting of the spins, and can make a half-metal of one that really has no such gap, or no moments.", "The calculation keeps the crystal's symmetry, so it could miss a gap that needs orbitals or charges to order, or atoms to pair.", "Spin–orbit coupling, which is left out, can open a gap in a partly filled 4d or 5d shell.", "An atomic sphere holds only a third to three quarters of a 4d or 5d ion's spin.", "The remaining notes are on the crystal's structure and ground state.", "Without a U, r²SCAN can turn an insulating oxide or halide with moments into a metal.", "r²SCAN can give a metal moments that are too large, or that the real one lacks, and can choose the wrong order."], "caution": "The crystal's structure or ground state is in some doubt; see the notes after the results.", "values": {"band_gap_eV": 0.0, "gap_of_one_spin_eV": 2.61}, "structure": {"origin_choice": 2, "cell": {"a": 10.438}, "sites": [["Sr", "16c", 0, 0, 0], ["Rh", "16d", 0.5, 0.5, 0.5], ["O", "8a", 0.125, 0.125, 0.125], ["O", "48f", 0.432, 0.125, 0.125]], "relaxed_in": "r²SCAN", "starting_structure": "a calculated one from the Alexandria database"}, "ground_state": {"method": "r²SCAN", "program": "dft", "energy_above_hull_meV_per_atom": 79, "band_gap_eV": 0.0, "magnetic_order": "ferromagnetic"}, "notes_on_the_results": {"notes": ["It is a half-metal in HSE06: the majority spin has a gap of 2.61 eV, with the Fermi level about 0.6 eV above the gap's lower edge.", "In r²SCAN it is a half-metal too.", "The remaining notes are on the crystal's structure and ground state.", "The Rh ions lie on a symmetry axis and, by a rough count from the net moment, may have their d level partly filled. Uniform strains that split it led to no clearly lower state, but no run started from a Jahn–Teller distortion that alternates from ion to ion. So r²SCAN could have missed a gap that needs such a distortion, or an order of the orbitals or charges.", "The ground state leaves out spin–orbit coupling, which is strong on Rh, and can change or remove the moments, and with them the order and any gap."]}, "run_times": {"this_property": ["HSE06 single point with band energies (22 atoms, 4×4×4 k-mesh, bands at 8 k-points, spin-polarised): 89 s on 16 vCPUs (AMD EPYC).", "HSE06 single point with band energies (22 atoms, 4×4×4 k-mesh, bands at 8 k-points, spin-polarised): 2.4 min on 32 vCPUs (Intel Xeon).", "PBEsol+U single point, 4 runs (22 atoms, 2×2×2 k-mesh, spin-polarised): 5 to 17 s each on 4 vCPUs, summing to 36 s.", "PBEsol+U search for the lowest filling of the orbitals (22 atoms, 2×2×2 k-mesh, spin-polarised, light settings): 3.4 min on 4 vCPUs (Intel Xeon).", "Together these used 2.0 vCPU-hours."]}}